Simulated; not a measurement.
{"series": "The ions of MoBrₙ(CO)4, in the gas", "what_changes": "the number of Br ligands, n", "about": "These values are gathered from the members' own records, and the series may have further members that aren't given here. A pair of members is compared in the methods that have both. The methods disagree on it if two put it in opposite orders, each by more than any stated margin, and it's otherwise too close to tell if one is within that margin. Signs are counted likewise. A percentage is null where the mean size is within the margin. Agreement between methods doesn't show that they're right.", "quantities": [{"quantity": "the vertical ionisation energy, in eV", "methods_and_checks": ["Single points in PySCF, in a triple-zeta basis with diffuse functions (quadruple zeta for CCSD(T)), on ωB97X-D3(BJ) structures, with a shared spin–orbit shift and, unless the value is vertical, zero-point energy. A member may never have been made. The check that follows covers only the members that are marked as within it. On 24 measured vertical ionisation energies of transition metals' compounds (d⁰ and d¹⁰ halides and oxides, metallocenes and two carbonyls), ωB97M-V is off by a mean of 0.22 eV (2.3%), which passes the limit of 5% that was set beforehand, as do its trends."], "members": [{"member": "MoBr(CO)4", "ωB97M-V": 8.32, "PBE0-D3(BJ)": 8.41, "r²SCAN-D4": 8.43, "B2GP-PLYP-D3(BJ)": 8.47}, {"member": "MoBr2(CO)4", "ωB97M-V": 8.19, "PBE0-D3(BJ)": 8.16, "r²SCAN-D4": 8.09, "B2GP-PLYP-D3(BJ)": 7.97}], "agreement": {"margin": 0.05, "all methods": {"on_each_member's_sign": {"agree": 2, "disagree": 0}, "on_each_pair's_order": {"agree": 1, "disagree": 0}}, "PBE0-D3(BJ) against ωB97M-V": {"on_each_member's_sign": {"agree": 2, "disagree": 0}, "on_each_pair's_order": {"agree": 1, "disagree": 0}, "mean_difference": 0.03, "mean_absolute_difference_as_percent_of_the_mean_size": 0.7, "mean_absolute_difference_in_changes_between_members_as_percent_of_their_mean_size": 92.3}, "r²SCAN-D4 against ωB97M-V": {"on_each_member's_sign": {"agree": 2, "disagree": 0}, "on_each_pair's_order": {"agree": 1, "disagree": 0}, "mean_difference": 0.005, "mean_absolute_difference_as_percent_of_the_mean_size": 1.3, "mean_absolute_difference_in_changes_between_members_as_percent_of_their_mean_size": 161.5}, "B2GP-PLYP-D3(BJ) against ωB97M-V": {"on_each_member's_sign": {"agree": 2, "disagree": 0}, "on_each_pair's_order": {"agree": 1, "disagree": 0}, "mean_difference": -0.035, "mean_absolute_difference_as_percent_of_the_mean_size": 2.2, "mean_absolute_difference_in_changes_between_members_as_percent_of_their_mean_size": 284.6}}}, {"quantity": "the adiabatic ionisation energy, in eV", "methods_and_checks": ["Single points in PySCF, in a triple-zeta basis with diffuse functions (quadruple zeta for CCSD(T)), on ωB97X-D3(BJ) structures, with a shared spin–orbit shift and, unless the value is vertical, zero-point energy. A member may never have been made. Each ion has the lowest form that any start reached. Other isomers weren't searched for, and may lie lower. The check that follows covers only the members that are marked as within it. On 23 measured adiabatic ionisation energies of transition metals' compounds (small oxides, carbonyls, Cp compounds and three monofluorides), ωB97M-V is off by a mean of 0.22 eV (2.9%), which passes the limit of 5% that was set beforehand, as do its trends."], "members": [{"member": "MoBr(CO)4", "note": "The triplet of MoBr(CO)4⁺ lies too close to its singlet to be sure of its spin.", "ωB97M-V": 7.91, "PBE0-D3(BJ)": 7.97, "r²SCAN-D4": 8.03, "B2GP-PLYP-D3(BJ)": 7.94}, {"member": "MoBr2(CO)4", "ωB97M-V": 7.99, "PBE0-D3(BJ)": 8.05, "r²SCAN-D4": 8.07, "B2GP-PLYP-D3(BJ)": 7.87}], "agreement": {"margin": 0.05, "all methods": {"on_each_member's_sign": {"agree": 2, "disagree": 0}, "on_each_pair's_order": {"agree": 0, "disagree": 1}}, "PBE0-D3(BJ) against ωB97M-V": {"on_each_member's_sign": {"agree": 2, "disagree": 0}, "on_each_pair's_order": {"agree": 1, "disagree": 0}, "mean_difference": 0.06, "mean_absolute_difference_as_percent_of_the_mean_size": 0.8, "mean_absolute_difference_in_changes_between_members_as_percent_of_their_mean_size": 0.0}, "r²SCAN-D4 against ωB97M-V": {"on_each_member's_sign": {"agree": 2, "disagree": 0}, "on_each_pair's_order": {"agree": 0, "disagree": 0, "too_close_to_tell": 1}, "mean_difference": 0.1, "mean_absolute_difference_as_percent_of_the_mean_size": 1.3, "mean_absolute_difference_in_changes_between_members_as_percent_of_their_mean_size": 50.0}, "B2GP-PLYP-D3(BJ) against ωB97M-V": {"on_each_member's_sign": {"agree": 2, "disagree": 0}, "on_each_pair's_order": {"agree": 0, "disagree": 1}, "mean_difference": -0.045, "mean_absolute_difference_as_percent_of_the_mean_size": 0.9, "mean_absolute_difference_in_changes_between_members_as_percent_of_their_mean_size": 187.5}}}, {"quantity": "the adiabatic electron affinity, in eV", "methods_and_checks": ["Single points in PySCF, in a triple-zeta basis with diffuse functions (quadruple zeta for CCSD(T)), on ωB97X-D3(BJ) structures, with a shared spin–orbit shift and, unless the value is vertical, zero-point energy. A member may never have been made. Each ion has the lowest form that any start reached. Other isomers weren't searched for, and may lie lower. The check that follows covers only the members that are marked as within it. On 36 measured adiabatic electron affinities of transition metals' compounds (mostly oxides and carbonyls, with only two halides), ωB97M-V is off by a mean of 0.20 eV (9.8%), which passes the limit of 12% that was set beforehand, as do its trends."], "members": [{"member": "MoBr(CO)4", "ωB97M-V": 3.3, "PBE0-D3(BJ)": 3.54, "r²SCAN-D4": 3.62, "B2GP-PLYP-D3(BJ)": 3.75}, {"member": "MoBr2(CO)4", "ωB97M-V": 3.01, "PBE0-D3(BJ)": 3.26, "r²SCAN-D4": 3.38, "B2GP-PLYP-D3(BJ)": 3.39}], "agreement": {"margin": 0.05, "all methods": {"on_each_member's_sign": {"agree": 2, "disagree": 0}, "on_each_pair's_order": {"agree": 1, "disagree": 0}}, "PBE0-D3(BJ) against ωB97M-V": {"on_each_member's_sign": {"agree": 2, "disagree": 0}, "on_each_pair's_order": {"agree": 1, "disagree": 0}, "mean_difference": 0.245, "mean_absolute_difference_as_percent_of_the_mean_size": 7.8, "mean_absolute_difference_in_changes_between_members_as_percent_of_their_mean_size": 3.4}, "r²SCAN-D4 against ωB97M-V": {"on_each_member's_sign": {"agree": 2, "disagree": 0}, "on_each_pair's_order": {"agree": 1, "disagree": 0}, "mean_difference": 0.345, "mean_absolute_difference_as_percent_of_the_mean_size": 10.9, "mean_absolute_difference_in_changes_between_members_as_percent_of_their_mean_size": 17.2}, "B2GP-PLYP-D3(BJ) against ωB97M-V": {"on_each_member's_sign": {"agree": 2, "disagree": 0}, "on_each_pair's_order": {"agree": 1, "disagree": 0}, "mean_difference": 0.415, "mean_absolute_difference_as_percent_of_the_mean_size": 13.2, "mean_absolute_difference_in_changes_between_members_as_percent_of_their_mean_size": 24.1}}}, {"quantity": "the peak of the total cross section for ionisation by electrons, in Å²", "methods_and_checks": ["The binary-encounter-Bethe (BEB) model, on PySCF's Hartree–Fock orbitals with its threshold moved to DFT's ionisation energy, or on G₀W₀'s levels from ωB97X-D3(BJ). Both have core potentials beyond Ne. On 1 measured peak cross section of a transition metal's compound, BEB on Hartree–Fock's levels is off by 0.30 Å² (2.0%), but that is too few to judge."], "members": [{"member": "MoBr(CO)4", "BEB on Hartree–Fock's levels": 18.3, "BEB on G₀W₀'s levels": 21.7}, {"member": "MoBr2(CO)4", "BEB on Hartree–Fock's levels": 22.1, "BEB on G₀W₀'s levels": 25.9}], "agreement": {"BEB on G₀W₀'s levels against BEB on Hartree–Fock's levels": {"on_each_member's_sign": {"agree": 2, "disagree": 0}, "on_each_pair's_order": {"agree": 1, "disagree": 0}, "mean_difference": 3.6, "mean_absolute_difference_as_percent_of_the_mean_size": 17.8, "mean_absolute_difference_in_changes_between_members_as_percent_of_their_mean_size": 10.5}}}, {"quantity": "the mean static electronic polarisability, in Å³", "methods_and_checks": ["ωB97M-V without its VV10 term, in PySCF, with all electrons in x2c-TZVPPall and diffuse functions. The polarisability is the electronic part alone, from the dipole in small static fields. The check that follows covers only the members that are marked as within it. On 16 measured polarisabilities (of hydrides, halides, three metallocenes and OsO4), ωB97M-V is off by a mean of 0.31 Å³ (3.6%), which passes the limit of 6% that was set beforehand, as do its trends."], "members": [{"member": "MoBr(CO)4", "ωB97M-V": 19.9}, {"member": "MoBr2(CO)4", "ωB97M-V": 22.5}]}]}